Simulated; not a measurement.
{"formula": "In2SnS4", "space_group": "Cmcm", "property": "lattice thermal conductivity", "of": {"temperature_K": 300}, "method": {"name": "harmonic phonons by finite displacements in r²SCAN", "program": "Our DFT code for the forces and phonopy 4.13 for the interpolation, with our own scripts for the force constants and sums", "known_error": "In our tests of r²SCAN, 11 of 136 crystals with a measured structure had an imaginary mode, and in 7 crystals whose lowest mode was at 20i to 73i cm⁻¹, VASP's lay within 9 cm⁻¹ of it."}, "notes": ["The values leave out spin–orbit coupling."], "caution": "Some of these results are doubtful; see the notes after them.", "values": {"conductivity_W_per_m_K": null}, "structure": {"cell": {"a": 3.887, "b": 12.636, "c": 12.692}, "sites": [["In", "8f", 0, 0.3586, 0.0647], ["Sn", "4c", 0, 0.0958, 0.25], ["S", "4a", 0, 0, 0], ["S", "4c", 0, 0.447, 0.25], ["S", "8f", 0, 0.2706, 0.6166]], "relaxed_in": "r²SCAN", "starting_structure": "a calculated one from the Alexandria database"}, "ground_state": {"method": "r²SCAN", "program": "our DFT code", "energy_above_hull_meV_per_atom": 50, "magnetic_order": "none"}, "notes_on_the_results": {"notes": ["No conductivity was calculated, since the Boltzmann equation needs every phonon to be real.", "There are imaginary modes at 6 of the 6 wavevectors that were calculated. The lowest calculated mode is 87i cm⁻¹ at Γ. It has 56% of its kinetic energy on S and 40% on Sn, and moves the atoms mostly along c. S moves furthest. So the crystal would distort at 0 K, unless zero-point motion prevents it. Heat can make such a structure stable, which harmonic phonons can't show.", "The remaining notes are on the crystal's structure and ground state.", "Another structure of this formula, one built by analogy with a form of PbIn₂S₄, in space group Pnma, lies 28 meV per atom below the crystal.", "In r²SCAN, a gap as narrow as this crystal's is often half the real one, or less."]}, "run_times": {"this_property": ["Our DFT code, r²SCAN single point (14 atoms, 192 k-points): 64 s on 4 vCPUs (Intel Xeon).", "Our DFT code, r²SCAN single point, 62 runs: from 12 s (14 atoms, 192 k-points) to 1.9 min (28 atoms, 96 k-points) on 16 vCPUs, summing to 55 min.", "Our DFT code, r²SCAN DFPT permittivity and Born charges with their ground state (14 atoms, 80 k-points, further k-points of its own for the field's response): 42 s on 16 vCPUs (AMD EPYC).", "phonopy, phonon spectrum and thermal properties from given force constants (14 atoms): 3 s on 4 vCPUs (AMD EPYC).", "phonopy, phonon density of states from given force constants (14 atoms): 2 s on 4 vCPUs (AMD EPYC).", "Together these used 15 vCPU-hours."]}}